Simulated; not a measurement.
{"formula": "La3CoCu", "space_group": "P-1", "property": "Bader charges", "method": {"name": "r²SCAN, with Bader's analysis of the density", "program": "our DFT code", "known_error": "In our tests on over 100 crystals, our DFT code's and VASP's mean charges of an element differed by 0.01 e in the median, and by about 0.3 e at most, in perchlorates, where our DFT code's match a calculation with all the electrons."}, "notes": ["Sites are numbered by element in the order of the structure's list, and are given only where an element's atoms differ by 0.05 e or more.", "A Bader charge is not an oxidation state: in a salt it's usually smaller, and in an alloy it also counts how the atoms share the space.", "Our own script averages the atoms' charges, and gives any maximum of the density on a bond between two like atoms of a non-metal or metalloid to those atoms.", "Electrons between the atoms, as in an electride, count as an atom's unless the density has a maximum there.", "The remaining notes are on the crystal's structure and ground state.", "r²SCAN puts the magnetic metals Cr, Fe and Co too low in energy beside many of their compounds, so one that has been made can seem unstable, most of all where that element is among its competing phases."], "structure": {"cell": {"a": 6.465, "b": 6.263, "c": 7.709, "alpha": 88.36, "beta": 73.94, "gamma": 65.63}, "sites": [["La", "2i", -0.0229, 0.0423, 0.2812], ["La", "2i", 0.3254, 0.2346, 0.8464], ["La", "2i", 0.3345, 0.4217, 0.3608], ["Co", "2i", 0.3685, 0.9123, 0.4739], ["Cu", "2i", 0.3162, 0.6828, 0.9897]], "relaxed_in": "r²SCAN", "starting_structure": "a calculated one from the Alexandria database"}, "values": {"mean_charges_e": {"La": 0.87, "Co": -1.36, "Cu": -1.26}, "charges_of_unlike_sites_e": {"La1": 0.75, "La2": 0.93, "La3": 0.94}, "mean_basin_volumes_Å3": {"La": 29.0, "Co": 22.5, "Cu": 26.6}}, "ground_state": {"method": "r²SCAN", "program": "our DFT code", "energy_above_hull_meV_per_atom": 65, "magnetic_order": "none"}, "run_times": {"this_property": ["Our DFT code, r²SCAN single point with Bader charges (10 atoms, 336 k-points): 25 s on 16 vCPUs (AMD EPYC)."]}}